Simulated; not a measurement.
{"formula": "Sn4SbTe2S", "space_group": "P2/m", "property": "orbital make-up of the electronic states", "method": {"name": "r²SCAN+rVV10, with Löwdin's projections of the states", "program": "our DFT code", "known_error": "In our tests on 61 crystals, our DFT code and VASP agreed within 0.05 eV on a centre and 1 point on a share nine times in ten, but another choice of orbitals often changes a share by 10 to 60% of itself, and typically moves a centre by 0.1 eV, or by 0.3 for an early metal's d and 0.7 for a metal's p."}, "notes": ["Our DFT code projects the states on free atoms' orbitals, made orthogonal by Löwdin's method, and our own script averages over energy, so counts and shares are approximate.", "A shell's centre is the mean energy of the middle 80% of its filled states, over all its element's atoms, and its marks are the means around their 10% and 90% points. Its count includes its share of the bonds, so a formally empty shell has one too.", "Energies are from the Fermi level, and states are counted down to −17 eV. A shell may have gaps between its marks, so its centre is a mean and needn't be a level. Weight in a distant band can pull a mark far out, and the centre too.", "Densities of states are of both spins, and are converged to about 5%, except beside narrow peaks and in dips. Those at the Fermi level are averaged over about 0.1 eV, so beside a steep edge they take in its tail.", "The rest of the states lies in shells that aren't named, such as most elements' outer s, or in no orbital, as between the atoms.", "These states are calculated without spin–orbit coupling, which would split Sb 5p, Sn 5p and Te 5p."], "structure": {"cell": {"a": 7.465, "b": 4.309, "c": 7.567, "beta": 109.56}, "sites": [["Sn", "2m", 0.2651, 0, 0.7713], ["Sn", "2n", 0.2502, 0.5, 0.2337], ["Sb", "1a", 0, 0, 0], ["Te", "1f", 0, 0.5, 0.5], ["Te", "1g", 0.5, 0, 0.5], ["S", "1e", 0.5, 0.5, 0]], "relaxed_in": "r²SCAN+rVV10", "starting_structure": "a calculated one from the Alexandria database"}, "values": {"filled_shells": {"Sn 5s": {"electrons_per_atom": 1.8, "centre_eV": -6.33, "lower_mark_eV": -9.7, "upper_mark_eV": -1.1}, "Sn 5p": {"electrons_per_atom": 2.0, "centre_eV": null, "lower_mark_eV": null, "upper_mark_eV": -0.9}, "Sb 5s": {"electrons_per_atom": 1.6, "centre_eV": -9.33, "lower_mark_eV": -10.8, "upper_mark_eV": -4.6}, "Sb 5p": {"electrons_per_atom": 3.5, "centre_eV": -3.04, "lower_mark_eV": -7.5, "upper_mark_eV": -0.5}, "Te 5s": {"electrons_per_atom": 1.8, "centre_eV": -11.47, "lower_mark_eV": -12.4, "upper_mark_eV": -7.1}, "Te 5p": {"electrons_per_atom": 4.3, "centre_eV": -3.01, "lower_mark_eV": -6.6, "upper_mark_eV": -1.0}, "S 3p": {"electrons_per_atom": 4.6, "centre_eV": -3.4, "lower_mark_eV": -6.4, "upper_mark_eV": -1.3}}, "states_at_the_fermi_level_per_eV_per_atom": 0.38, "mean_states_per_eV_per_atom_in_ranges_from_the_fermi_level": {"−1.5 to 0 eV": 0.45, "−0.3 to 0 eV": 0.46, "0 to 0.3 eV": 0.32, "0 to 1.5 eV": 0.29}, "shares_at_the_fermi_level_percent": {"Sn 5p": 25, "Te 5p": 23, "Sn 5s": 22, "Sb 5p": 19, "S 3p": 6, "Te 5s": 1, "Sb 5s": 1, "the rest": 3}, "states_at_the_fermi_level_per_eV_per_atom_of_its_element": {"Sn 5s": 0.17, "Sn 5p": 0.19, "Sb 5s": 0.028, "Sb 5p": 0.59, "Te 5s": 0.021, "Te 5p": 0.35, "S 3p": 0.17}}, "ground_state": {"method": "r²SCAN+rVV10", "program": "our DFT code", "energy_above_hull_meV_per_atom": 68, "magnetic_order": "none"}, "notes_on_the_results": {"notes": ["Part of Sn 5p lies far down, among the s bands, which pull its lower mark down to −11.0 eV, and can pull its centre too, which comes out at −3.91 eV, so neither is given as a value.", "Within 1.5 eV of the Fermi level the density of states, per eV and atom and averaged over about 0.1 eV, is highest (0.64) at +1.30 eV. Within 1.5 eV of the Fermi level it is lowest (0.030) at +0.60 eV."]}, "run_times": {"this_property": ["Our DFT code, r²SCAN+rVV10 single point with density of states (8 atoms, 200 k-points, 1,350-point k-mesh for the density of states): 41 s on 16 vCPUs (AMD EPYC)."]}}